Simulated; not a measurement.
{"formula": "Mg2InPN4", "space_group": "Pmn2_1", "property": "point defect", "of": {"defect": "Mg on In's site"}, "method": {"name": "r²SCAN supercell at one k-point, searched from several starting structures in PBEsol, relaxed in VASP, given its energies by single points in our DFT code, corrected for its size, and set against HSE06's band edges", "program": "VASP 6.6.1 for the supercells' structures, with our DFT code for their energies, our DFT code for the band edges and the permittivity, and pydefect 0.10.1 for the correction", "known_error": "This sort of defect wasn't checked systematically, but donors' levels deeper than 0.1 eV were 0.4 eV from measured ones on average, and anion vacancies' 0.6 eV, and localised holes were up to 0.8 eV too deep; formation energies were 0.5 eV off for Schottky and Frenkel pairs, nearly all in halides, and a like calculation of neutral oxygen vacancies was 0.8 eV off. All those tests but the oxygen vacancies' had VASP's energies for the supercells, and not our DFT code's. The cells weren't relaxed again in our DFT code, which would usually change the energies only slightly. A capture's relaxation and emission peak are more sensitive to that."}, "notes": ["Charges from +1 to −1 were calculated, in a supercell of 64 atoms whose images lie 10.0 Å apart. There, at one mean-value k-point, away from Γ, VASP relaxed nine defect structures with PBEsol, and then, with r²SCAN, the best at each charge that the defect held. A relaxation stops, often at its first step in the second functional, once it is predicted to gain under 4 meV more in the first or 8 meV in the second, and that gain is counted. One that runs out of steps may have up to 50 meV left. The size correction (after Kumagai and Oba) uses a static permittivity of 7.8 to 9.9 by axis.", "The remaining notes are on the crystal's structure and ground state.", "The gap in r²SCAN is typically 20 to 30% too narrow, by our tests."], "caution": "Some of these results are doubtful; see the notes after them.", "structure": {"cell": {"a": 6.433, "b": 5.662, "c": 5.23}, "sites": [["Mg", "4b", 0.2472, 0.169, 0], ["In", "2a", 0, 0.3522, 0.4981], ["P", "2a", 0, 0.676, 0.9925], ["N", "2a", 0, 0.3938, 0.0828], ["N", "2a", 0, 0.6898, 0.6775], ["N", "4b", 0.2078, 0.8188, 0.1046]], "relaxed_in": "r²SCAN", "starting_structure": "a calculated one from the Alexandria database"}, "values": {"host_band_gap_eV": 3.22, "stable_charges": null, "transition_levels": [{"charges": "0/-1", "above_valence_band_eV": null, "below_conduction_band_eV": null}], "formation_energy_with_fermi_level_at_valence_band_top_eV": {"+1": null, "0": 1.31, "-1": 2.03}, "formation_energy_with_fermi_level_in_mid_gap_eV": 0.42, "growth_for_these_energies": {"chemical_potentials_from_elements_at_0_K_eV": {"Mg": -1.4, "In": 0.0}, "in_equilibrium_with": ["the phases into which the crystal would decompose, in its place", "elemental In", "solid InN from the Materials Project", "solid Mg₃N₂ from the Materials Project"]}, "opposite_growth": {"chemical_potentials_from_elements_at_0_K_eV": {"Mg": -2.38, "In": 0.0}, "in_equilibrium_with": ["the phases into which the crystal would decompose, in its place", "elemental In", "solid InN from the Materials Project", "solid Mg₂PN₃ from the Materials Project", "solid MgP₂N₄ from our own calculations"], "adds_to_formation_energy_eV": 0.98}, "unpaired_electrons": {"0": 1, "-1": 0}, "capture_of_a_carrier": {"charge_before": 0, "captures": "electron", "zero_phonon_line_eV": 2.5, "relaxation_energy_eV": 0.55, "mean_phonon_energy_meV": 78, "huang_rhys_factor": 7.1, "classical_barrier_to_nonradiative_capture_eV": 1.73, "emission_peak_if_radiative_eV": 1.95, "emission_width_at_300_K_eV": 0.51}}, "ground_state": {"method": "r²SCAN", "program": "our DFT code", "energy_above_hull_meV_per_atom": 8, "magnetic_order": "none"}, "notes_on_the_results": {"notes": ["Aligned by the mean electrostatic potential, HSE06's valence-band top lies 0.65 eV below r²SCAN's, and its conduction-band bottom 0.19 eV above r²SCAN's, whose gap is 2.38 eV with the supercell's settings. Unless it is said below, a deep level stays put while those edges move, so its depth changes by that edge's shift.", "The formation energies and levels are from single points in our DFT code with r²SCAN, at the same k-point, on the structures that VASP relaxed: the perfect cell's and the defect's at charges of +1 and −1, and also as the trapped hole distorts it. The elements' energies are our DFT code's too, as the chemical potentials are. The structures, the spins, the orbitals that decide which states count and the relaxation that follows a capture are VASP's. So are r²SCAN's own gap and band edges above.", "At the level (0/−1) the hole is localised on a single N (one with 3 Mg and 1 P neighbours). Its energy is taken from the orbital that it empties, in the distorted cell with that orbital filled, since r²SCAN would spread it out, and moves with the valence-band top from r²SCAN to HSE06. It isn't known whether the defect can turn positive, since no starting structure put a second hole into the first one's distortion.", "At a charge of −1, it has 4 N at 2.06 to 2.15 Å, where In had 4 N at 2.13 to 2.19 Å. At a charge of 0 the defect has the localised hole. 47% of its orbital is on one N, with 22% in all on two more N nearby. The first N's bond to P, of 1.62 Å, lengthens by 0.03 Å, and its 3 bonds to Mg, of 2.02 to 2.06 Å, lengthen by 0.07 Å.", "At a charge of +1 it or the atoms near it can rearrange, but the best such structure that was found didn't come out stable: it has 5 N at 2.10 to 2.51 Å, where In had 4 N at 2.13 to 2.19 Å, and one N atom has moved 0.7 Å towards the defect's site.", "By these energies the crystal can't form from N₂ at 1000 K and 1 bar (−1.03 eV for N), so, of the growths that its competing phases allow, the one that needs the least of that gas is taken, whether or not it is the best. These energies put the crystal 8 meV per atom above its competing phases of other formulas, which is within the functional's error, so it is taken as level with them, which narrows the chemical potentials' range or fixes them.", "At a charge of 0 the defect can capture an electron from the conduction-band bottom, which frees 2.50 eV. The atoms then move, by 1.2 amu^½ Å in mass-weighted distance, and give 0.55 eV to phonons, so the emission peaks at 1.95 eV. Of that relaxation, 0.21 eV is the correction for the cell's size, mostly for the ions' polarisation beyond it. The motion and its forces are only those within the cell. By the forces that set off that motion, the phonons' mean energy is 78 meV, and so the Huang–Rhys factor is 7.1. That makes the band 0.49 eV wide at half its height in the cold, and 0.51 eV at 300 K. The two states' parabolas cross 1.7 eV up, which is the classical barrier to capture without light. Any error in HSE06's gap passes into these energies. Stiff modes rule the phonons' mean energy, so the Huang–Rhys factor is a lower bound. In our tests in GaN, this method's emission peaks were 0.15 to 0.9 eV too low.", "With the Fermi level less than 1.18 eV below the conduction-band bottom its energy is below zero, so it would form until it had pushed the Fermi level back.", "Only the nearest neighbours are listed, so longer bonds may be left out. HSE06 often makes so wide a gap too narrow, by a few tenths of an eV or, in the widest, by over 2 eV, so levels may lie further from one edge or both than is given, and one just inside the true gap may be missed. The edges' error also passes into the formation energies of charged states, and of those with a shallow or localised carrier.", "With two or more holes, this defect may have a lower structure than the search found, since the atoms around it can then bond or move in more ways than were tried. So the values that this is likeliest to change aren't given, and the others are for the structures that were found."]}, "run_times": {"this_property": ["Our DFT code, r²SCAN single point, 5 runs: from 7 s (16 atoms, 48 k-points) to 32 s (64 atoms, 1 k-point) on 4 vCPUs (Intel Xeon), summing to 2.0 min.", "Our DFT code, HSE06 single point with band energies (16 atoms, 54 k-points, bands at 2 k-points): 54 s on 16 vCPUs (AMD EPYC).", "Our DFT code, r²SCAN single point with band energies (16 atoms, 108 k-points, bands at 4 k-points): 18 s on 4 vCPUs (AMD EPYC).", "Our DFT code, r²SCAN DFPT Γ-point phonons, permittivity and Born charges with their ground state (16 atoms, 96 k-points, further k-points of its own for the field's response): 52 s on 16 vCPUs (AMD EPYC).", "pydefect, finite-size charge corrections, 13 runs: 2 to 3 s each on 4 vCPUs, summing to 33 s.", "Our DFT code, r²SCAN single point with band energies (16 atoms, 108 k-points, bands at 14 k-points): 36 s on 4 vCPUs (Intel Xeon).", "Its runs, timed or not, include those on the perfect crystal, and any on an element, but not those behind its hull of competing phases."]}}